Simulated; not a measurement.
{"formula": "Na10Se4S", "space_group": "I4/m", "property": "electric field gradients and quadrupole couplings", "method": {"name": "r²SCAN+rVV10", "program": "dft", "known_error": "In our tests on 74 crystals, 83 quadrupole couplings of various elements lay typically 10% from the measured ones, and within 25% four times in five, though small ones can be far off."}, "notes": ["The gradients are for atoms at rest. Vzz is the tensor's principal value of largest size. A coupling is the size of eQVzz/h, for the isotope's tabulated quadrupole moment Q (Stone, IAEA, INDC(NDS)-0833, 2021). A site's number counts its element's sites in the structure's order.", "The remaining notes are on the crystal's structure and ground state.", "The gap in r²SCAN+rVV10 is typically 20 to 30% too narrow, by our tests."], "caution": "Some of these results are doubtful; see the notes after them.", "structure": {"cell": {"a": 10.587, "c": 6.697}, "sites": [["Na", "4d", 0, 0.5, 0.25], ["Na", "16i", 0.0985, 0.1963, 0.2453], ["Se", "8h", 0.2012, 0.3997, 0], ["S", "2a", 0, 0, 0]], "relaxed_in": "r²SCAN+rVV10", "starting_structure": "a calculated one from the Alexandria database"}, "values": {"sites": {"Na1": {"Vzz_1e21_V_per_m2": 0.021, "asymmetry": 0.0, "Vzz_axis": "along c", "isotope": "23Na", "quadrupole_coupling_size_MHz": 0.054, "highest_NQR_line_MHz": 0.027}, "Na2": {"Vzz_1e21_V_per_m2": -0.096, "asymmetry": 0.09, "Vzz_axis": "towards a neighbouring S", "isotope": "23Na", "quadrupole_coupling_size_MHz": 0.241, "highest_NQR_line_MHz": 0.121}, "Se": {"Vzz_1e21_V_per_m2": -0.55, "asymmetry": 0.95}, "S": {"Vzz_1e21_V_per_m2": -0.015, "asymmetry": 0.0, "isotope": "33S", "quadrupole_coupling_size_MHz": 0.025, "highest_NQR_line_MHz": 0.013}}}, "ground_state": {"method": "r²SCAN+rVV10", "program": "dft", "energy_above_hull_meV_per_atom": 2, "magnetic_order": "none"}, "notes_on_the_results": {"notes": ["Where the asymmetry is near 1, Vzz's sign and axis say little."]}, "run_times": {"this_property": ["r²SCAN+rVV10 single point with electric field gradients (15 atoms, 96 k-points): 71 s on 4 vCPUs (Intel Xeon)."]}}